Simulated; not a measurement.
{"formula": "CaMg7Zn5", "space_group": "Imm2", "property": "Bader charges", "method": {"name": "r²SCAN, with Bader's analysis of the density", "program": "our DFT code", "known_error": "In our tests on over 100 crystals, our DFT code's and VASP's mean charges of an element differed by 0.01 e in the median, and by about 0.3 e at most, in perchlorates, where our DFT code's match a calculation with all the electrons."}, "notes": ["Sites are numbered by element in the order of the structure's list, and are given only where an element's atoms differ by 0.05 e or more.", "A Bader charge is not an oxidation state: in a salt it's usually smaller, and in an alloy it also counts how the atoms share the space.", "Our own script averages the atoms' charges, and gives any maximum of the density on a bond between two like atoms of a non-metal or metalloid to those atoms.", "Electrons between the atoms, as in an electride, count as an atom's unless the density has a maximum there."], "caution": "Some of these results are doubtful; see the notes after them.", "structure": {"cell": {"a": 5.404, "b": 9.592, "c": 9.722}, "sites": [["Ca", "2a", 0, 0, 0], ["Mg", "2a", 0, 0, 0.3393], ["Mg", "2a", 0, 0, 0.6442], ["Mg", "2b", 0, 0.5, 0.2705], ["Mg", "4d", 0, 0.295, 0.4964], ["Mg", "4d", 0, 0.3481, 0.9892], ["Zn", "2b", 0, 0.5, 0.7111], ["Zn", "8e", 0.2495, 0.2561, 0.7434]], "relaxed_in": "r²SCAN", "starting_structure": "a calculated one from the Alexandria database"}, "values": {"mean_charges_e": {"Ca": 1.28, "Mg": null, "Zn": -1.83}, "charges_of_unlike_sites_e": {"Zn1": -1.17, "Zn2": -2.0}, "mean_basin_volumes_Å3": {"Ca": 15.9, "Mg": 9.5, "Zn": 32.3}, "electrons_outside_the_atoms_per_formula_unit": null}, "ground_state": {"method": "r²SCAN", "program": "our DFT code", "energy_above_hull_meV_per_atom": 10, "magnetic_order": "none"}, "notes_on_the_results": {"notes": ["The density has maxima away from the nuclei, whose 0.77 electrons per formula unit belong to no atom.", "Some are so faint that a small change of the density could remove them. Mg has +1.23 e with them and about +1.12 without, so its charge is not settled.", "The basins leave out 3% of the cell, where the density is under 0.001 electrons per bohr³ or belongs to no atom."]}, "run_times": {"this_property": ["Our DFT code, r²SCAN single point with Bader charges (13 atoms, 360 k-points): 24 s on 16 vCPUs (AMD EPYC)."]}}